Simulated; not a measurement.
{"step": "BH3* + Br* → BH2* + HBr*", "face": "Mo(110)", "about": "Part of a network of reactions for the thermal atomic layer deposition of Mo on itself. The slab was cut from the crystal at rev-vdW-DF2's lattice (a = 3.149 Å), and is 6.7 Å thick, with its lowest 50% of atoms held. In rev-vdW-DF2's tests of this slab with Cl, CO and an adatom, a finer k-mesh than the energies' moved an energy of adsorption by up to 0.03 eV (1.5%), a wider cell (where the site was the same) by 0.02 eV (0.8%), and more held layers by 0.02 eV (0.9%), where the percentages are of those energies' mean size. ", "method": "Plane-wave PAW DFT in our DFT code. rev-vdW-DF2 made the structures and vibrations, from starts that learned potentials proposed, and r²SCAN+rVV10, optB88-vdW and RPBE are single points on those structures. optB88-vdW is close kin to rev-vdW-DF2, so their agreement shows little, and RPBE has no dispersion, so it binds large fragments too weakly. A star marks what is adsorbed. Each fragment is alone in its cell on a clean face, where a film that grows is crowded and rough. Energies are electronic, with no zero-point energy unless they say so. The slab is Mo64, with its lowest 32 atoms held, in a cell of 1.12 nm² by 22.5 Å, with a dipole correction. Its k-mesh is 2×2 shifted for structures and 3×3 for energies, which are extrapolated from a Gaussian smearing of 0.2 eV. Each energy had a search for lower electronic states. rev-vdW-DF2's also tested for a magnet, and the other methods have spin only where it found one. Reactants and products are each at their lowest found, and apart, from runs that aren't among those timed here.", "search": "The learned potential PET-MAD began 36 scans and 80 guesses with the bonds half made, and refined the lowest.", "known_errors": ["Against 9 binding energies of H, O and small molecules on Ru, Rh and Ir, derived from measurements, the mean absolute error was 0.33 eV (29% of the mean size) in rev-vdW-DF2, 0.49 (43%) in r²SCAN+rVV10, 0.33 (29%) in optB88-vdW and 0.29 (25%) in RPBE. In rev-vdW-DF2, all of them were too strong. RPBE's error is mostly that of NH₃ and two alkanes, which it binds too weakly or not at all. In rev-vdW-DF2, 7 differences between them of over 0.2 eV (0.61 on average) were 25% off, and 100% had the right sign. So rev-vdW-DF2 missed our pass mark (0.2 eV and 25%, with differences under 50% off and 85% right in sign). Trends between faces are barely tested. No measured case had a halogen, a precursor or a large ligand, or was on Mo or a compound.", "A random 162 steps were searched again on PET-MAD alone, about three times as hard and from another seed. In rev-vdW-DF2 its top was over 0.1 eV lower (about 14% of a typical barrier) in 24, and that much higher in 11. Only 10 of the lower ones were converged saddles that lead to the products, and those were at most 0.5 eV lower.", "As a test of the program alone, VASP made r²SCAN+rVV10 single points on the same structures for 1099 steps of smaller fragments without spin. Its barriers differed from our DFT code's by a mean 0.004 eV (0.6% of their mean size), and by at most 0.03."], "outcome": "Its barrier is unknown, which doesn't show that the step is slow. The search with the potential found no path from these reactants to these products.", "reaction_energy_eV": {"rev-vdW-DF2": 2.36, "r²SCAN+rVV10": 2.49, "optB88-vdW": 2.39, "RPBE": 2.29, "range": "0.20 eV, 8% of their mean size (0.13 eV without RPBE)", "signs": "agree"}, "run_times": ["a search for a fragment's poses with the learned potential PET-MAD (68 atoms): 85 s on 16 vCPUs (AMD EPYC).", "a search for a step's saddles with the learned potential PET-MAD (69 atoms): 424 s on 16 vCPUs (AMD EPYC)."]}